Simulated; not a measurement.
{"formula": "CaSe", "space_group": "Fm-3m", "property": "point defect", "of": {"defect": "As on Se's site"}, "method": {"name": "HSE06 supercell at one k-point, with the atoms held where r²SCAN+rVV10 left them after a search in PBEsol, and corrected for its size", "program": "VASP 6.6.1, with our DFT code for the band gap and the permittivities, and pydefect 0.10.1 for the correction"}, "notes": ["Charges from +3 to −1 were calculated, in a supercell of 54 atoms whose images lie 12.5 Å apart. There, at one mean-value k-point, away from Γ, VASP relaxed 18 defect structures with PBEsol, and then, with r²SCAN+rVV10, the best at each charge that the defect held. A relaxation stops, often at its first step in the second functional, once it is predicted to gain under 4 meV more in the first or 8 meV in the second, and that gain is counted. One that runs out of steps may have up to 50 meV left. The size correction (after Kumagai and Oba) uses a static permittivity of 10.8.", "Each charge's spin was chosen at a k-point that splits degenerate levels, and in PBEsol unless another came close there, so a higher one may be the true one. Only the nearest neighbours are listed, so longer bonds may be left out.", "The remaining notes are on the crystal's structure and ground state.", "The gap in r²SCAN+rVV10 is typically 20 to 30% too narrow, by our tests."], "caution": "Some of these results are doubtful; see the notes after them.", "values": {"host_band_gap_eV": 2.97, "stable_charges": [1, 0, -1], "transition_levels": [{"charges": "+1/0", "above_valence_band_eV": 0.33, "below_conduction_band_eV": 2.63}, {"charges": "0/-1", "above_valence_band_eV": 1.07, "below_conduction_band_eV": 1.89}]}, "structure": {"cell": {"a": 5.908}, "sites": [["Ca", "4a", 0, 0, 0], ["Se", "4b", 0.5, 0.5, 0.5]], "relaxed_in": "r²SCAN+rVV10", "starting_structure": "a measured one from the Crystallography Open Database"}, "ground_state": {"method": "r²SCAN+rVV10", "program": "our DFT code", "energy_above_hull_meV_per_atom": 0, "magnetic_order": "none"}, "notes_on_the_results": {"notes": ["VASP then ran HSE06 on four of the defect's structures and on the perfect cell, with the atoms held. Those are the states that were stable in r²SCAN or might become so, and the hybrid hasn't tested any other charge. The valence-band top is the perfect cell's highest level, moved by r²SCAN's step from its k-point to the true top, and the gap of 3.0 eV is HSE06's by our DFT code.", "As the Fermi level rises through the gap, the defect's charge goes from +1 to 0, then −1. (+1/0) lies 0.33 eV above the valence-band top and 2.63 eV below the conduction-band bottom. (0/−1) lies 1.07 eV above the valence-band top and 1.89 eV below the conduction-band bottom.", "Counting from the valence-band top, the study from r²SCAN+rVV10's energies, in the same gap, has (+1/0) at 0.33 eV; (0/−1) at 1.03 eV.", "At a charge of −1, it has 6 Ca at 2.88 Å, where Se had 6 Ca at 2.95 Å. At a charge of 0, with one unpaired electron and 67% of the atoms' spin on one As, it has 6 Ca at 2.97 Å, where Se had 6 Ca at 2.95 Å. At a charge of +1, with two unpaired electrons and 65% of the atoms' spin on one As, it has 6 Ca at 3.06 to 3.09 Å, where Se had 6 Ca at 2.95 Å.", "HSE06 often makes so wide a gap too narrow, by a few tenths of an eV or, in the widest, by over 2 eV, so levels may lie further from one edge or both than is given, and one just inside the true gap may be missed."], "on_the_method": {"known_error": "Only two deep acceptors' levels were checked, which were 0.06 and 0.13 eV deeper than measured."}}, "run_times": {"this_property": ["Our DFT code, r²SCAN single point, 2 runs (2 atoms): 4 s (6×6×6 k-mesh) and 4 s (9×9×9 k-mesh) on 4 vCPUs (AMD EPYC).", "Our DFT code, r²SCAN single point with band energies, 2 runs (2 atoms, 6×6×6 k-mesh): 4 s (bands at 46 k-points) and 4 s (bands at 6 k-points) on 4 vCPUs (AMD EPYC).", "Our DFT code, HSE06 single point (2 atoms, 6×6×6 k-mesh): 4 s on 16 vCPUs (AMD EPYC).", "Our DFT code, r²SCAN single point with band energies (2 atoms, 7×7×7 k-mesh, bands at 4 k-points): 4 s on 4 vCPUs (AMD EPYC).", "Our DFT code, r²SCAN DFPT Γ-point phonons, permittivity and Born charges with their ground state (2 atoms, 6×6×6 k-mesh, further k-points of its own for the field's response): 11 s on 4 vCPUs (AMD EPYC).", "pydefect, finite-size charge corrections, 23 runs: 2 to 3 s each on 4 vCPUs, summing to 54 s.", "Its runs, timed or not, include those on the perfect crystal, and the semilocal search for the defect's structures."]}}